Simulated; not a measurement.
{"property": "core-level binding energies and their shifts (XPS)", "surface": "Si(100)-(2×1), with one OH and one H on each dimer, and every OH on the same side of the row", "species": "SiMe3(NMe2) ((dimethylamino)trimethylsilane), adsorbed whole. No atom of it is within bonding distance of the surface. It accepts 1 hydrogen bond.", "structure_from": "r²SCAN+rVV10 in our DFT code relaxed it, after a search with a learned potential. It's the lowest structure found in which the adsorbate stays whole, and its reactions, which may lead lower, weren't searched for. In that functional it lies at -0.82 eV from the clean slab and the free adsorbate.", "series": ["Core levels after adsorption of trimethylsilyl compounds, Me3SiX, on Si(100)-(2×1), with one OH and one H on each dimer, and every OH on the same side of the row, changing the group X", "Core levels after adsorption of SiMe3(NMe2) on the hydroxylated (100) faces of Si and Ge, changing the share of Ge", "Core levels after adsorption of SiMe3(NMe2) on Si(100), changing how the surface is ended"], "slab": "The slab was cut from the bulk crystal, with 7 atomic layers and an H-capped back. The lowest 2 layers and their H are held. The best arrangements from annealing with the learned potential PET-MAD-S were at most 0.01 eV lower in DFT. Here its cell has 57 Si, 39 H, 4 O, 5 C and N in all, on 1.18 nm², which makes 0.85 of the added species per nm². The clean face is metastable, as a rearranged form of a slab of 84 atoms lies about 0.8 eV lower in r²SCAN+rVV10.", "definition": "A binding energy is the energy that takes one electron out of that atom's core shell, with the other electrons relaxed and the nuclei held, as in the main line of an X-ray photoelectron spectrum (XPS). It counts from the clean face's vacuum level, with the substrate's own lines held where they are on the clean face, as spectra are aligned in practice. A measured spectrum counts from the sample's Fermi level, and so lies several eV lower, so it's the distances between the lines here, the substrate's included, that compare with one. A shift is this line less the other, so that a positive one is a higher binding energy. Its initial-state part is the change in the depth of the shell's Kohn–Sham level without a hole, and its final-state part is the rest, which is negative where the hole is better screened. Satellites, multiplets and vibrations are left out.", "method": "Plane-wave PAW DFT in VASP 6.6.1, in r²SCAN, HSE06 and PBEsol, all on that one structure, with a cutoff of 450 eV, real-space projectors, Gaussian smearing of 0.05 eV, a shifted 2×2 mesh, and the Coulomb kernel cut off across the vacuum. The PAW files are Si_GW, H, O, C and N_GW. Each energy is the difference of two self-consistent total energies, with and without the hole (ΔSCF). The hole is spherical and has no spin, and the rest of the core is frozen. The runs have no spin. The electron leaves the slab. Our own classical correction turns the thin slab, with a hole in every cell, into a thick solid with one hole. It treats the hole as a charge in a layered dielectric (after Komsa and Pasquarello, Phys. Rev. Lett. 110, 095505, 2013), whose permittivity is the slab's own answer to a field in r²SCAN. With a hole the bands' fillings are held, with few or no empty bands, so VASP's warnings of too few bands and of their order are expected. The energy is minimised until a step gains under 3 meV, or for at most 16 steps (twice, if those still gain over 30), in PBEsol from the ground state's orbitals, and then in each other functional from the last one's. That aims at the state which grows out of the ground state, though where the hole pulls an empty level down, electrons can drift into it. HSE06 took one point of that mesh, plus r²SCAN's change from there to the whole mesh. Charges are Bader's, from critic2, and count the hole's own. They're only a rough guide to a shift, since a hole makes its atom's basin swell, and the border between two atoms of one element moves easily. So a species' gain of Bader electrons overstates what the hole draws from the slab, most of all where its atom is bonded to the surface. A bond here is a distance within about 0.4 Å of the sum of two covalent radii.", "scale": "The calculation gives only differences, so each functional is made to match one measured line of each element, which no shift depends on: Si 2p3/2 at 107.1 eV in SiH4 gas (our estimate from the 107.3 eV that Ozaki et al., 2016 give for Si 2p, which we take for the doublet's centre); N 1s at 405.52 eV in NH3 gas (as given by Jana and Herbert, 2023); C 1s at 290.84 eV in CH4 gas (as given by Wang and Chong, 2025).", "known_errors": "Our lab check was on bare and ended faces of Si, Ge, diamond and SiC, small organic molecules on Si and Ge, and bare III–V faces. r²SCAN missed 31 measured shifts between two lines of one element in one sample by 0.12 eV on average, or 25% of their mean size (HSE06 by 0.12 eV and PBEsol by 0.14 eV), and by 0.6 at most, and had the right sign in 24 of the 25 of 0.2 eV or more. It missed 6 distances between lines of unlike elements by 0.17 eV on average, or 0.06% (HSE06 by 0.16 eV and PBEsol by 0.24 eV), and by 0.3 at most. In a change of those from one species or surface to another it missed by 0.23 eV, or 25% of the changes' mean size. That met our own marks. It had no case like this one, with such a species on this sort of substrate, so these values' errors may be larger. On the molecules by which we chose the PAW files, r²SCAN's shifts differed on average from those of all-electron PySCF, whose whole core relaxes, by 0.18 eV for Si (7%; 6 molecules; 0.11 eV in the final-state part alone), 0.04 eV for N (1%; 8 molecules; 0.02 eV in the final-state part alone) and 0.05 eV for C (1%; 10 molecules; 0.03 eV in the final-state part alone). In tests on a few insulators and semiconductors, a line moved by 0.03 eV on average and 0.16 at most with the holes twice as far apart, at the same coverage (21 holes, in PBEsol); by 0.03 eV on average and 0.10 at most with a thicker slab (9 holes, in PBEsol); by 0.01 eV on average and 0.08 at most with a finer k-mesh (15 holes, in PBEsol); by 0.03 eV on average and 0.13 at most with a cutoff of 600 eV and exact projectors (9 holes, in r²SCAN). No shift of a surface species from a free molecule was checked against measurements, and such a one also has the error of the face's vacuum level. The lines are for this coverage, and include the field of the species in the other cells. In three PBEsol tests outside metals, a quarter of the coverage moved a line by 0.14 to 0.37 eV, or 14 to 27% of the species' change to the vacuum level. A line also depends on its structure: bonds 0.02 Å shorter moved one molecule's Hf 4f by 0.22 eV.", "substrate": {"about": "Its own lines are of a hole on one atom near the clean slab's middle, which is only 6 Å under its outermost atoms, moved by their initial-state shifts to the mean of that element's atoms there.", "binding_energy_eV": {"Si 2p3/2": {"r²SCAN": 103.57, "HSE06": 103.68, "PBEsol": 103.71}}, "standard_deviation_of_those_atoms'_levels_in_r²SCAN_eV": {"Si": 0.15}, "electronic_permittivity_in_the_slab's_middle_in_r²SCAN": 11.3, "change_of_the_vacuum_level_from_the_clean_face's_in_r²SCAN_eV": -0.5}, "lines": [{"line": "Si 2p3/2", "atom": "Si1", "which_is": "Si in SiMe3(NMe2) (which has no bond to the surface), bonded to N and 3 C", "atoms_like_it_with_itself": 1, "bond_lengths_ang": {"N": [1.77], "C": [1.86, 1.86, 1.87]}, "height_over_the_clean_face's_outermost_heavy_atom_ang": 2.7, "binding_energy_eV": {"r²SCAN": 105.45, "HSE06": 105.47, "PBEsol": 105.41}, "shifts": [{"from": "the substrate's own line", "eV": {"r²SCAN": 1.88, "HSE06": 1.79, "PBEsol": 1.7}, "initial-state_part_in_r²SCAN_eV": -0.08, "final-state_part_in_r²SCAN_eV": 1.96}, {"from": "free SiMe3(NMe2)'s Si bonded to N and 3 C", "eV": {"r²SCAN": -0.41, "HSE06": -0.41, "PBEsol": -0.45}, "initial-state_part_in_r²SCAN_eV": 0.64, "final-state_part_in_r²SCAN_eV": -1.05}], "in_r²SCAN": {"bader_charge_without_and_with_the_hole_e": [2.85, 2.11], "species'_gain_of_bader_electrons_with_the_hole": 0.07, "correction_for_the_hole's_images_already_included_eV": 3.42}}, {"line": "N 1s", "atom": "N2", "which_is": "N in SiMe3(NMe2) (which has no bond to the surface), bonded to 2 C and Si", "atoms_like_it_with_itself": 1, "bond_lengths_ang": {"C": [1.46, 1.46], "Si": [1.77]}, "hydrogen_bonds": ["accepted from O, 1.60 Å from the H"], "height_over_the_clean_face's_outermost_heavy_atom_ang": 2.3, "binding_energy_eV": {"r²SCAN": 403.59, "HSE06": 403.64, "PBEsol": 403.72}, "shifts": [{"from": "free SiMe3(NMe2)'s N bonded to 2 C and Si", "eV": {"r²SCAN": -0.14, "HSE06": -0.13, "PBEsol": -0.17}, "initial-state_part_in_r²SCAN_eV": 1.1, "final-state_part_in_r²SCAN_eV": -1.24}], "in_r²SCAN": {"bader_charge_without_and_with_the_hole_e": [-1.49, -1.31], "species'_gain_of_bader_electrons_with_the_hole": 0.11, "correction_for_the_hole's_images_already_included_eV": 3.35}}, {"line": "C 1s", "atom": "C3", "which_is": "C in SiMe3(NMe2) (which has no bond to the surface), bonded to 3 H and Si", "atoms_like_it_with_itself": 3, "bond_lengths_ang": {"H": [1.09, 1.09, 1.09], "Si": [1.86]}, "height_over_the_clean_face's_outermost_heavy_atom_ang": 2.8, "binding_energy_eV": {"r²SCAN": 289.15, "HSE06": 289.18, "PBEsol": 289.17}, "shifts": [{"from": "free SiMe3(NMe2)'s C bonded to 3 H and Si", "eV": {"r²SCAN": -0.52, "HSE06": -0.52, "PBEsol": -0.57}, "initial-state_part_in_r²SCAN_eV": 0.5, "final-state_part_in_r²SCAN_eV": -1.02}], "in_r²SCAN": {"bader_charge_without_and_with_the_hole_e": [-0.77, -1.39], "species'_gain_of_bader_electrons_with_the_hole": 0.05, "range_of_the_like_atoms'_initial-state_shifts_from_this_one_eV": [-0.24, 0.08], "correction_for_the_hole's_images_already_included_eV": 3.42}}, {"line": "C 1s", "atom": "C4", "which_is": "C in SiMe3(NMe2) (which has no bond to the surface), bonded to 3 H and N", "atoms_like_it_with_itself": 2, "bond_lengths_ang": {"H": [1.09, 1.1, 1.1], "N": [1.46]}, "height_over_the_clean_face's_outermost_heavy_atom_ang": 2.1, "binding_energy_eV": {"r²SCAN": 290.37, "HSE06": 290.39, "PBEsol": 290.3}, "shifts": [{"from": "free SiMe3(NMe2)'s C bonded to 3 H and N", "eV": {"r²SCAN": -0.79, "HSE06": -0.78, "PBEsol": -0.84}, "initial-state_part_in_r²SCAN_eV": 0.46, "final-state_part_in_r²SCAN_eV": -1.25}], "in_r²SCAN": {"bader_charge_without_and_with_the_hole_e": [0.32, -0.78], "species'_gain_of_bader_electrons_with_the_hole": 0.08, "range_of_the_like_atoms'_initial-state_shifts_from_this_one_eV": [0.0, 0.21], "correction_for_the_hole's_images_already_included_eV": 3.3}}], "agreement_of_the_functionals": {"shifts_whose_sign_they_agree_on": 5, "shifts_whose_sign_they_disagree_on": 0, "their_mean_span": "0.08 eV, or 10% of the shifts' mean size"}, "clean_face's_top_atoms'_binding_energies_in_r²SCAN_eV": ["Si bonded to O and 3 Si, 1.5 Å deep: 104.55", "Si bonded to H and 3 Si, 1.5 Å deep: 103.77", "Si bonded to 4 Si, 2.8 Å deep: 103.48"], "structure": {"about": "In Å, with z along the outward normal. The atoms with lines are numbered, and the rest of the species and the slab's nearest atoms follow.", "cell_ang": [[10.872, 0.0, 0.0], [0.0, 10.872, 0.0], [0.0, 0.0, 26.0]], "atoms": ["Si1 0.00 0.00 0.00", "N2 1.02 -1.38 -0.46", "C3 -1.76 -0.61 0.04", "C4 2.45 -1.12 -0.61", "H -1.97 -1.29 0.87", "H -2.44 0.25 0.14", "H -2.02 -1.11 -0.90", "C 0.51 0.65 1.68", "H -0.12 1.49 1.98", "H 1.55 1.01 1.67", "H 0.43 -0.12 2.45", "C 0.20 1.30 -1.31", "H 1.21 1.69 -1.39", "H -0.47 2.14 -1.10", "H -0.08 0.91 -2.29", "C 0.79 -2.65 0.22", "H 2.62 -0.18 -1.13", "H 2.91 -1.92 -1.19", "H 2.96 -1.08 0.36", "H -0.28 -2.88 0.26", "H 1.18 -2.65 1.25", "H 1.29 -3.46 -0.32", "H 0.45 -1.68 -1.92", "O 3.27 1.37 -2.73", "O -0.04 -1.94 -2.79", "H -2.62 1.35 -2.87", "H 0.17 4.11 -2.88", "H 2.84 -4.11 -2.87", "H -1.62 -3.36 -2.52", "H 3.85 2.11 -2.51", "H 5.60 -1.34 -2.87", "Si 3.55 0.77 -4.27", "O -2.22 -4.10 -2.75", "Si 2.48 -3.72 -4.27", "Si -2.95 1.72 -4.28"]}, "run_times": ["the ground state of a slab in VASP, in PBEsol and then r²SCAN, with its answer to a field (106 atoms): 640 s on 16 vCPUs (AMD EPYC).", "the ground state of a slab in VASP, in PBEsol and then r²SCAN and then HSE06 (106 atoms): 687 s on 16 vCPUs (AMD EPYC).", "a core hole of a slab in VASP, in PBEsol and then r²SCAN, 4 runs (106 atoms): 224 to 517 s each on 16 vCPUs (AMD EPYC, Intel Xeon).", "a core hole of a slab in VASP, in PBEsol and then r²SCAN and then HSE06, 4 runs (106 atoms): 392 to 668 s each on 16 vCPUs (Intel Xeon)."]}